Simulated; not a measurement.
{"formula": "CrFe2Ir3", "space_group": "Cmmm", "property": "altermagnetism and spin splitting", "method": {"name": "r²SCAN", "program": "dft", "known_error": "Its classing of a given order agreed with a second analysis for all 137 antiferromagnets in our tests, so it is as sure as the calculated order and structure."}, "notes": ["The values leave out spin–orbit coupling.", "The remaining notes are on the crystal's structure and ground state.", "r²SCAN puts the magnetic metals Cr, Fe and Co too low in energy beside many of their compounds, so one that has been made can seem unstable, most of all where that element is among its competing phases.", "r²SCAN can give a metal moments that are too large, or that the real one lacks, and can choose the wrong order."], "structure": {"cell": {"a": 3.873, "b": 11.639, "c": 7.116}, "sites": [["Cr", "4i", 0, 0.3344, 0], ["Fe", "2a", 0, 0, 0], ["Fe", "2d", 0, 0, 0.5], ["Fe", "4j", 0, 0.3334, 0.5], ["Ir", "4l", 0, 0.5, 0.2524], ["Ir", "8n", 0, 0.1665, 0.2557]], "relaxed_in": "r²SCAN", "starting_structure": "a calculated one from the Alexandria database"}, "values": {"is_altermagnet": false, "largest_spin_moment_within_a_sphere_μB": 3.17}, "ground_state": {"method": "r²SCAN", "program": "dft", "energy_above_hull_meV_per_atom": 23, "magnetic_order": "antiferromagnetic"}, "notes_on_the_results": {"notes": ["In the calculated order, spins are opposed in all of the Cr–Fe1 pairs at 2.73 Å and in all of the Fe2–Fe3 pairs at 2.74 Å. An element's sites are numbered as they come in the structure. The real crystal's pattern can be another.", "It isn't an altermagnet, since a translation takes one spin's atoms to the other's, which makes the two spins' bands the same at every k-point. None of the orders that were searched is one."]}}